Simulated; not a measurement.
{"formula": "CdSn3I6Br2", "space_group": "C2/m", "property": "electric field gradients and quadrupole couplings", "method": {"name": "r²SCAN+rVV10", "program": "dft", "known_error": "In our tests on 74 crystals, 83 quadrupole couplings of various elements lay typically 10% from the measured ones, and within 25% four times in five, though small ones can be far off."}, "notes": ["The gradients are for atoms at rest. Vzz is the tensor's principal value of largest size. A coupling is the size of eQVzz/h, for the isotope's tabulated quadrupole moment Q (Stone, IAEA, INDC(NDS)-0833, 2021). A site's number counts its element's sites in the structure's order.", "Spin–orbit coupling is left out, which can move the gradients at and beside Sn and I. In our tests it moved some heavy elements' by next to nothing, and Bi's in Bi₂Se₃ by over half.", "The remaining notes are on the crystal's structure and ground state.", "The gap of a halide in r²SCAN+rVV10 is typically 25 to 35% too narrow, by our tests."], "caution": "Some of these results are doubtful; see the notes after them.", "structure": {"cell": {"a": 15.146, "b": 8.701, "c": 7, "beta": 94.39}, "sites": [["Cd", "2a", 0, 0, 0], ["Sn", "2d", 0, 0.5, 0.5], ["Sn", "4e", 0.25, 0.25, 0], ["I", "4i", 0.148, 0, 0.7422], ["I", "8j", 0.0877, 0.2454, 0.2535], ["Br", "4i", 0.3321, 0, 0.249]], "relaxed_in": "r²SCAN+rVV10", "starting_structure": "a calculated one from the Alexandria database"}, "values": {"sites": {"Cd": {"Vzz_1e21_V_per_m2": -1.85, "asymmetry": 0.41}, "Sn1": {"Vzz_1e21_V_per_m2": 3.6, "asymmetry": 0.34}, "Sn2": {"Vzz_1e21_V_per_m2": 6.02, "asymmetry": 0.34}, "I1": {"Vzz_1e21_V_per_m2": 4.64, "asymmetry": 0.66, "isotope": "127I", "quadrupole_coupling_size_MHz": 77.3, "highest_NQR_line_MHz": 21.6}, "I2": {"Vzz_1e21_V_per_m2": -33.9, "asymmetry": 0.75, "isotope": "127I", "quadrupole_coupling_size_MHz": 564, "highest_NQR_line_MHz": 156}, "Br": {"Vzz_1e21_V_per_m2": -20.2, "asymmetry": 0.81, "Vzz_axis": "at 80° to its shortest bond (to Sn)", "isotope": "79Br", "quadrupole_coupling_size_MHz": 151, "highest_NQR_line_MHz": 83.2}}}, "ground_state": {"method": "r²SCAN+rVV10", "program": "dft", "energy_above_hull_meV_per_atom": 55, "magnetic_order": "none"}, "notes_on_the_results": {"notes": ["By Löwdin's projections, Br's p orbital along the axis of Vzz holds 1.94 electrons, and the two across it 1.72 each on average. These counts move charge from anions to cations, so they compare only between sites with like neighbours, and to about 0.03 electron. In our tests such counts followed large changes of a gradient, but not always those of about 10%.", "Where the asymmetry is near 1, Vzz's sign and axis say little."]}, "run_times": {"this_property": ["r²SCAN+rVV10 single point with electric field gradients (12 atoms, 90 k-points): 16 s on 16 vCPUs (Intel Xeon).", "r²SCAN+rVV10 single point (12 atoms, 90 k-points): 21 s on 16 vCPUs (Intel Xeon).", "Together these used 9.9 vCPU-minutes."]}}